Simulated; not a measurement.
{"formula": "SrCaGaGeN", "space_group": "P2_1/m", "property": "effective masses", "method": {"name": "r²SCAN without spin–orbit coupling or phonons, as the bare bands' conductivity masses, averaged over each edge's carriers at 300 K", "program": "The DFT code and BoltzTraP2 26.3.1"}, "notes": ["A carrier's mass is the harmonic mean over directions.", "The distance to the next band is the least at one k-point, among the states within 0.1 eV of the edge.", "Coordinates of k are in the reciprocal axes of the conventional cell."], "caution": "Some of these results are doubtful; see the notes after them.", "values": {"electron_mass_mₑ": 0.62, "electron_masses_by_direction_mₑ": {"along b": 0.39, "at 29° from the normal to the ab plane": 0.54, "at 29° from a": 2.5}, "electron_density_of_states_mass_mₑ": 1.9, "effective_density_of_conduction_states_at_300_K_per_cm3": 6.8e+19, "conduction_bottom_at": "near k = (0.39, 0.49, −0.38)", "distance_to_the_next_conduction_band_eV": 0.0, "hole_mass_mₑ": 0.22, "hole_masses_by_direction_mₑ": {"along b": 0.082, "along c": 1.1, "normal to the bc plane": 1.8}, "hole_density_of_states_mass_mₑ": 0.5, "effective_density_of_valence_states_at_300_K_per_cm3": 8.9e+18, "valence_top_at": "Γ", "distance_to_the_next_valence_band_eV": 0.56}, "structure": {"cell": {"a": 6.769, "b": 3.995, "c": 8.494, "beta": 108.36}, "sites": [["Sr", "2e", 0.1914, 0.25, 0.3765], ["Ca", "2e", 0.1876, 0.25, 0.9669], ["Ga", "2e", 0.5345, 0.25, 0.7734], ["Ge", "2e", 0.6795, 0.25, 0.2882], ["N", "2e", 0.8276, 0.25, 0.8421]], "relaxed_in": "r²SCAN", "starting_structure": "a calculated one from the Open Quantum Materials Database"}, "ground_state": {"method": "r²SCAN", "program": "dft", "energy_above_hull_meV_per_atom": 0, "magnetic_order": "none"}, "notes_on_the_results": {"notes": ["The gap of these bands, 0.20 eV, is well under HSE06's with spin–orbit coupling, 0.49, so a light band's mass is probably too light.", "The remaining notes are on the crystal's structure and ground state.", "In r²SCAN, a gap as narrow as this crystal's is often half the real one, or less."], "on_the_method": {"known_error": "These bands' gap is far from HSE06's, which our tests don't cover, and a light band's mass can then be off by a factor of two or more."}}, "run_times": {"this_property": ["r²SCAN single point with band energies, 6 runs (10 atoms, 96 k-points): from 6 s (bands at 75 k-points) to 11 s (bands at 320 k-points) on 16 vCPUs (AMD EPYC), summing to 57 s.", "r²SCAN single point with band energies (10 atoms, 96 k-points, bands at 1 k-point): 8 s on 4 vCPUs (AMD EPYC).", "BoltzTraP2, band interpolation and Boltzmann transport (10 atoms, 3 bands, 638 irreducible k-points): 25 s on 4 vCPUs (AMD EPYC).", "Together these used 17 vCPU-minutes."]}}